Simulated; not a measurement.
{"formula": "MgTlP", "space_group": "R-3m", "property": "Bader charges", "method": {"name": "r²SCAN+rVV10, with Bader's analysis of the density", "program": "our DFT code", "known_error": "In our tests on over 100 crystals, our DFT code's and VASP's mean charges of an element differed by 0.01 e in the median, and by about 0.3 e at most, in perchlorates, where our DFT code's match a calculation with all the electrons."}, "notes": ["A Bader charge is not an oxidation state: in a salt it's usually smaller, and in an alloy it also counts how the atoms share the space.", "Our own script averages the atoms' charges, and gives any maximum of the density on a bond between two like atoms of a non-metal or metalloid to those atoms.", "Electrons between the atoms, as in an electride, count as an atom's unless the density has a maximum there.", "The values leave out spin–orbit coupling."], "values": {"mean_charges_e": {"Mg": 1.61, "Tl": 0.35, "P": -1.96}, "mean_basin_volumes_Å3": {"Mg": 6.6, "Tl": 31.7, "P": 36.7}}, "structure": {"cell": {"a": 4.282, "c": 28.336}, "sites": [["Mg", "6c", 0, 0, 0.2006], ["Tl", "6c", 0, 0, 0.3781], ["P", "6c", 0, 0, 0.1076]], "relaxed_in": "r²SCAN+rVV10", "starting_structure": "a calculated one from the Alexandria database"}, "ground_state": {"method": "r²SCAN+rVV10", "program": "our DFT code", "energy_above_hull_meV_per_atom": 55, "magnetic_order": "none"}, "run_times": {"this_property": ["Our DFT code, r²SCAN+rVV10 single point with Bader charges (6 atoms, 722 k-points): 34 s on 4 vCPUs (Intel Xeon)."]}}